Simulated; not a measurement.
{"formula": "Pd6CuZn3", "space_group": "P2_1/m", "property": "electric field gradients and quadrupole couplings", "method": {"name": "r²SCAN", "program": "our DFT code", "known_error": "In our tests on 74 crystals, 83 quadrupole couplings of various elements lay typically 10% from the measured ones, and within 25% four times in five, though small ones can be far off."}, "notes": ["The gradients are for atoms at rest. Vzz is the tensor's principal value of largest size. A coupling is the size of eQVzz/h, for the isotope's tabulated quadrupole moment Q (Stone, IAEA, INDC(NDS)-0833, 2021). A site's number counts its element's sites in the structure's order."], "caution": "Some of these results are doubtful; see the notes after them.", "structure": {"cell": {"a": 7.448, "b": 4.283, "c": 9.127, "beta": 105.45}, "sites": [["Pd", "2e", 0.0388, 0.25, 0.4055], ["Pd", "2e", 0.2497, 0.25, 0.9952], ["Pd", "2e", 0.3507, 0.25, 0.301], ["Pd", "2e", 0.4308, 0.25, 0.6072], ["Pd", "2e", 0.6585, 0.25, 0.1982], ["Pd", "2e", 0.8599, 0.25, 0.809], ["Cu", "2e", 0.5512, 0.25, 0.9001], ["Zn", "2e", 0.1471, 0.25, 0.7042], ["Zn", "2e", 0.7357, 0.25, 0.5117], ["Zn", "2e", 0.9538, 0.25, 0.1027]], "relaxed_in": "r²SCAN", "starting_structure": "a calculated one from the Alexandria database"}, "values": {"sites": {"Pd1": {"Vzz_1e21_V_per_m2": -2.14, "asymmetry": 0.43, "isotope": "105Pd", "quadrupole_coupling_size_MHz": 34.2, "highest_NQR_line_MHz": 9.92}, "Pd2": {"Vzz_1e21_V_per_m2": -0.93, "asymmetry": 0.34, "isotope": "105Pd", "quadrupole_coupling_size_MHz": 14.8, "highest_NQR_line_MHz": 4.35}, "Pd3": {"Vzz_1e21_V_per_m2": null}, "Pd4": {"Vzz_1e21_V_per_m2": 3.68, "asymmetry": 0.69, "isotope": "105Pd", "quadrupole_coupling_size_MHz": 58.7, "highest_NQR_line_MHz": 16.3}, "Pd5": {"Vzz_1e21_V_per_m2": 1.16, "asymmetry": 0.31, "isotope": "105Pd", "quadrupole_coupling_size_MHz": 18.5, "highest_NQR_line_MHz": 5.43}, "Pd6": {"Vzz_1e21_V_per_m2": 3.02, "asymmetry": 0.21, "isotope": "105Pd", "quadrupole_coupling_size_MHz": 48.3, "highest_NQR_line_MHz": 14.4}, "Cu": {"Vzz_1e21_V_per_m2": 0.54, "asymmetry": 0.5, "Vzz_axis": "at 72° to its shortest bond (to Pd)", "isotope": "63Cu", "quadrupole_coupling_size_MHz": 2.88, "highest_NQR_line_MHz": 1.5}, "Zn1": {"Vzz_1e21_V_per_m2": 0.59, "asymmetry": 0.58, "isotope": "67Zn", "quadrupole_coupling_size_MHz": 1.75, "highest_NQR_line_MHz": 0.496}, "Zn2": {"Vzz_1e21_V_per_m2": -1.06, "asymmetry": 0.47, "isotope": "67Zn", "quadrupole_coupling_size_MHz": 3.14, "highest_NQR_line_MHz": 0.905}, "Zn3": {"Vzz_1e21_V_per_m2": 0.86, "asymmetry": 0.4, "isotope": "67Zn", "quadrupole_coupling_size_MHz": 2.53, "highest_NQR_line_MHz": 0.736}}}, "ground_state": {"method": "r²SCAN", "program": "our DFT code", "energy_above_hull_meV_per_atom": 33, "magnetic_order": "none"}, "notes_on_the_results": {"notes": ["In 10²¹ V/m², Vzz comes out as −0.12 (asymmetry 0.25) at Pd3. That isn't given as a value, since it changes much with the k-points.", "At Cu, a coarser mesh of k-points changes the gradient by 10%.", "By Löwdin's projections, Cu's d orbitals hold 9.80 electrons, and dxy + dx²−y² − (dxz + dyz)/2 − dz² is 0.00, with z along the axis of Vzz. These counts move charge from anions to cations, so they compare only between sites with like neighbours, and to about 0.03 electron. A positive imbalance makes Vzz more positive, but uneven p orbitals, which aren't counted, often outweigh it.", "The gradient at Pd1, Pd2, Pd4, Pd5 and Pd6 is what is left of large parts that cancel. In our repeats of gradients over 0.3 × 10²¹ V/m² that passed our other checks, our DFT code's and VASP's sizes differed by over a quarter at 3 of 36 sites of Pd and 12 of 55 of Pt.", "At Pd1, Pd2, Pd4, Pd5, Pd6, Zn1, Zn2 and Zn3, a coarser mesh of k-points may change the gradient by up to a quarter, or by 0.04 × 10²¹ V/m² where it is small."]}, "run_times": {"this_property": ["Our DFT code, r²SCAN single point with electric field gradients, 2 runs (20 atoms): 43 s (320 k-points) and 1.8 min (672 k-points) on 16 vCPUs (Intel Xeon).", "Our DFT code, r²SCAN single point (20 atoms, 320 k-points): 25 s on 16 vCPUs (AMD EPYC).", "Together these used 47 vCPU-minutes."]}}